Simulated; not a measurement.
{"formula": "C11H19NO5", "space_group": "P2_1", "property": "spin–orbit splittings at the band edges", "method": {"name": "r²SCAN with spin–orbit coupling", "program": "dft", "known_error": "In our tests on 11 semiconductors with no atom heavier than tellurium, r²SCAN's split-off energies were typically 5% under the measured ones (in Carrier and Wei, arXiv:cond-mat/0403409), while its gaps are usually too narrow, and its spin splittings have had only one test against measurement (Sakano et al., arXiv:1205.3005)."}, "notes": ["The bands, and so the gap, were made self-consistent with spin–orbit coupling, with no atom moved.", "Coordinates of k are in the reciprocal axes of the conventional cell.", "The remaining notes are on the crystal's structure and ground state.", "In a crystal of molecules, the gap in r²SCAN+rVV10 was typically 35 to 45% narrower than by G₀W₀ in our tests."], "values": {"r²SCAN_gap_without_the_coupling_eV": 5.19, "r²SCAN_gap_with_the_coupling_eV": 5.19, "valence_top_at": "near k = (0.5, 0, −0.17)", "conduction_bottom_at": "zone-boundary point k = (0, 0, 0.5)", "valence_spin_splitting_meV": 0, "valence_spin_splitting_coefficient_α_eV_Å": "under 0.05", "conduction_spin_splitting_meV": 0, "conduction_spin_splitting_coefficient_α_eV_Å": "under 0.05"}, "structure": {"cell": {"a": 6.3, "b": 9.348, "c": 10.006, "beta": 90.84}, "sites": [["C", "2a", 0.0415, 0, 0.4476], ["C", "2a", 0.1291, 0.4182, 0.2761], ["C", "2a", 0.1366, 0.353, 0.0385], ["C", "2a", 0.1881, 0.4768, 0.5128], ["C", "2a", 0.2754, 0.2461, 0.9654], ["C", "2a", 0.2988, 0.6163, 0.4801], ["C", "2a", 0.3075, 0.3953, 0.6212], ["C", "2a", 0.323, 0.133, 0.0718], ["C", "2a", 0.3666, 0.2264, 0.1943], ["C", "2a", 0.3882, 0.7383, 0.1404], ["C", "2a", 0.4058, 0.7822, 0.8011], ["H", "2a", 0.0312, 0.8245, 0.9693], ["H", "2a", 0.0398, 0.054, 0.3506], ["H", "2a", 0.1275, 0.0661, 0.5196], ["H", "2a", 0.1228, 0.8976, 0.4375], ["H", "2a", 0.1605, 0.4613, 0.0008], ["H", "2a", 0.1805, 0.069, 0.0882], ["H", "2a", 0.1977, 0.2024, 0.8757], ["H", "2a", 0.2196, 0.6695, 0.3964], ["H", "2a", 0.2298, 0.293, 0.6408], ["H", "2a", 0.2393, 0.9503, 0.7671], ["H", "2a", 0.2929, 0.6866, 0.5669], ["H", "2a", 0.2759, 0.8128, 0.1847], ["H", "2a", 0.311, 0.4579, 0.7132], ["H", "2a", 0.3007, 0.6646, 0.0747], ["H", "2a", 0.3435, 0.1689, 0.2881], ["H", "2a", 0.4644, 0.5968, 0.455], ["H", "2a", 0.4701, 0.3744, 0.5905], ["H", "2a", 0.4531, 0.0614, 0.0484], ["H", "2a", 0.4668, 0.6766, 0.2195], ["O", "2a", 0.0041, 0.0139, 0.7446], ["O", "2a", 0.2047, 0.38, 0.3963], ["O", "2a", 0.2541, 0.703, 0.8149], ["O", "2a", 0.3919, 0.9201, 0.7735], ["O", "2a", 0.4635, 0.3215, 0.931], ["N", "2a", 0.2098, 0.3394, 0.1778]], "relaxed_in": "r²SCAN+rVV10", "starting_structure": "a measured one from the Crystallography Open Database"}, "ground_state": {"method": "r²SCAN+rVV10", "program": "dft", "energy_above_hull_meV_per_atom": 145, "magnetic_order": "none"}, "notes_on_the_results": {"notes": ["Without the coupling, neither edge is a threefold level that lies clear of the other bands, so no split-off energy is given.", "Spins at the valence edge: the band's two branches lie within 1 meV of each other. Near the zone-boundary point k = (0.5, 0, 0) they have no splitting that is linear in k, or one with a coefficient under 0.05 eV Å.", "Spins at the conduction edge: the band's two branches lie within 1 meV of each other. Near the zone-boundary point k = (0, 0, 0.5) they have no splitting that is linear in k, or one with a coefficient under 0.05 eV Å."]}, "run_times": {"this_property": ["r²SCAN single point, 2 runs (72 atoms): 12 s (16 k-points) and 24 s (72 k-points) on 16 vCPUs.", "r²SCAN single point with band energies, 3 runs (72 atoms, 16 k-points): from 31 s (bands at 20 k-points) to 59 s (bands at 69 k-points) on 16 vCPUs (Intel Xeon), summing to 2.2 min.", "r²SCAN+SOC single point with band energies (72 atoms, 16 k-points, with a search for the band edges over many further k-points): 2.2 min on 16 vCPUs (AMD EPYC).", "Together these used 81 vCPU-minutes."]}}